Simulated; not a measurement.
{"series": "A surface atom desorbs with its end groups (the surface: Si(100)-(2×1), with one X on each dimer atom; the site: 1; the atom's end groups: X₂; the atom's bonds to the solid: 2; the earlier steps: 1 × X₂; the reacting element: Sn; what leaves with it: X₂)", "what_changes": "the halogen X", "about": "These values are gathered from the members' own records, and the series may have further members that aren't given here. A pair of members is compared in the methods that have both. The methods disagree on it if two put it in opposite orders, each by more than any stated margin, and it's otherwise too close to tell if one is within that margin. Signs are counted likewise. A percentage is null where the mean size is within the margin. Agreement between methods doesn't show that they're right.", "quantities": [{"quantity": "the reaction energy, in eV", "methods_and_checks": [{"for": ["F"], "about": "Plane-wave PAW DFT on slabs in VASP 6.6.1, with no zero-point terms. A learned potential proposed the structures, r²SCAN+rVV10 converged them, and any other method is a single point on those. Against seven measured activation energies of eliminations from silanes, halodisilanes and germanes in the gas, r²SCAN+rVV10 with zero-point terms was off by 0.18 eV on average (8%), and missed our mark on the changes between like reactions (0.28 eV off, or about 100% of their mean size). On those molecules ωB97M-V (7%) and CCSD(T) (5%) met our marks. Taking SiF₂, SiCl₂, GeCl₂ or GeBr₂ out of a whole dimer on a perfect (100) terrace needed about twice the energy that their measured desorption temperatures imply (2.1 eV or 93% more, for an assumed prefactor of 10¹⁴ per second), which missed our mark, so a real face probably loses them by another route. These checks, and any counts of repeated searches, are from calculations in our DFT code, another code. The quickest 26 of 28 steps that were searched afresh in both codes had the same sort of outcome, though in one a search found only a part of the path. Their r²SCAN+rVV10 barriers and other energies differed by a mean 0.018 eV (under 2%), and by at most 0.05 eV but for two reaction energies (0.13 and 0.28 eV), whose searches probably found different products. The other 2 weren't compared. RPBE has no dispersion term, so can put a state that dispersion binds, as it does a large adsorbed molecule, far too high. The methods' agreement is therefore also counted without it. A value “on a cluster” is a hybrid's on the slab, corrected to the named method on a cluster that is cut from it, and so isn't independent of that hybrid's."}, {"for": ["Cl"], "about": "Plane-wave PAW DFT on slabs in VASP 6.6.1, with no zero-point terms. A learned potential proposed the structures, r²SCAN+rVV10 converged them, and any other method is a single point on those. Against seven measured activation energies of eliminations from silanes, halodisilanes and germanes in the gas, r²SCAN+rVV10 with zero-point terms was off by 0.18 eV on average (8%), and missed our mark on the changes between like reactions (0.28 eV off, or about 100% of their mean size). On those molecules ωB97M-V (7%) and CCSD(T) (5%) met our marks. Taking SiF₂, SiCl₂, GeCl₂ or GeBr₂ out of a whole dimer on a perfect (100) terrace needed about twice the energy that their measured desorption temperatures imply (2.1 eV or 93% more, for an assumed prefactor of 10¹⁴ per second), which missed our mark, so a real face probably loses them by another route. These checks, and any counts of repeated searches, are from calculations in our DFT code, another code. The quickest 26 of 28 steps that were searched afresh in both codes had the same sort of outcome, though in one a search found only a part of the path. Their r²SCAN+rVV10 barriers and other energies differed by a mean 0.018 eV (under 2%), and by at most 0.05 eV but for two reaction energies (0.13 and 0.28 eV), whose searches probably found different products. The other 2 weren't compared. RPBE has no dispersion term, so can put a state that dispersion binds, as it does a large adsorbed molecule, far too high. The methods' agreement is therefore also counted without it."}], "members": [{"member": "F", "note": "Its own record lists a doubt.", "r²SCAN+rVV10": 2.16, "HSE06-D3(BJ)": 2.21, "rev-vdW-DF2": 1.52, "RPBE": 0.62, "ωB97M-V on a cluster": 2.21}, {"member": "Cl", "note": "Its own record lists a doubt. Its layer is crowded, and the value includes that strain or its relief.", "r²SCAN+rVV10": 0.96, "HSE06-D3(BJ)": 1.2, "rev-vdW-DF2": 0.57, "RPBE": -1.07}], "agreement": {"margin": 0.03, "all methods but RPBE and ωB97M-V on a cluster": {"on_each_member's_sign": {"agree": 2, "disagree": 0}, "on_each_pair's_order": {"agree": 1, "disagree": 0}}, "all methods": {"on_each_member's_sign": {"agree": 1, "disagree": 1}, "on_each_pair's_order": {"agree": 1, "disagree": 0}}, "HSE06-D3(BJ) against r²SCAN+rVV10": {"on_each_member's_sign": {"agree": 2, "disagree": 0}, "on_each_pair's_order": {"agree": 1, "disagree": 0}, "mean_difference": 0.145, "mean_absolute_difference_as_percent_of_the_mean_size": 9.3, "mean_absolute_difference_in_changes_between_members_as_percent_of_their_mean_size": 15.8}, "rev-vdW-DF2 against r²SCAN+rVV10": {"on_each_member's_sign": {"agree": 2, "disagree": 0}, "on_each_pair's_order": {"agree": 1, "disagree": 0}, "mean_difference": -0.515, "mean_absolute_difference_as_percent_of_the_mean_size": 33.0, "mean_absolute_difference_in_changes_between_members_as_percent_of_their_mean_size": 20.8}, "RPBE against r²SCAN+rVV10": {"on_each_member's_sign": {"agree": 1, "disagree": 1}, "on_each_pair's_order": {"agree": 1, "disagree": 0}, "mean_difference": -1.79, "mean_absolute_difference_as_percent_of_the_mean_size": 114.4, "mean_absolute_difference_in_changes_between_members_as_percent_of_their_mean_size": 40.8}}}]}